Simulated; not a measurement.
{"formula": "Tm2S3", "space_group": "R-3c", "property": "Seebeck coefficient against doping and temperature", "of": {"carriers": "holes"}, "method": {"name": "Boltzmann equation at a constant relaxation time, on HSE06's bands without spin–orbit coupling, as our own script fitted them to its levels and r²SCAN's", "program": "Our DFT code and BoltzTraP2 26.3.1", "known_error": "In our only tests with gaps over 1 eV in r²SCAN, on three oxides and TiCoSb, whose gaps reach 2.2 eV, it fell short of all 14 measured coefficients, typically by a third. Those tests were with spin–orbit coupling."}, "notes": ["BoltzTraP2 interpolated the bands from 264 k-points that symmetry leaves distinct, and misses further points near the edges by about 2 meV.", "Each mass is that of one parabolic band with as many holes and the same conductivity or Seebeck coefficient.", "The values without an axis are for grains of all orientations side by side.", "While one sign of carrier conducts, the coefficient depends on how the relaxation time changes with energy, and not on its length. The second set of values has scattering in proportion to the density of states, which in doped crystals missed measurements by more, nearly always falling short, and sometimes had the wrong sign.", "Doping only moves the Fermi level in the static crystal's bands, which is crude at 10²¹ per cm³. Phonon drag and polarons are left out, and whether the crystal can be so doped or so heated isn't calculated.", "The remaining notes are on the crystal's structure and ground state.", "A real form can lie above another if it is made at high pressure or temperature. DFT can also misrank two forms, as r²SCAN puts rutile above anatase, and hcp Co above bcc.", "Tm is calculated as trivalent, with its 4f electrons held in the core, so their moment and levels are left out. Its PAW file is pslibrary's, regenerated with an added f projector that was set by agreement with VASP.", "Tm's empty 4f level may really lie below the conduction band, and narrow the gap.", "The gap in r²SCAN is usually too narrow, unless a real 4f level lies inside it."], "caution": "Some of these results are doubtful; see the notes after them.", "values": {"net_doping_per_cm3": [1e+18, 1e+19, 1e+20, 1e+21], "seebeck_coefficient_microvolt_per_K": {"300 K": [541, 351, 196, 75], "600 K": [690, 493, 302, 141], "900 K": [760, 562, 366, 185]}, "seebeck_coefficient_with_scattering_by_density_of_states_microvolt_per_K": {"300 K": [402, 211, 77, 26], "600 K": [557, 360, 181, 56], "900 K": [645, 448, 256, 96]}, "seebeck_coefficient_by_axis_microvolt_per_K": {"a": {"300 K": [564, 371, 201, 68], "600 K": [687, 489, 296, 129], "900 K": [750, 552, 356, 173]}, "c": {"300 K": [501, 314, 183, 90], "600 K": [697, 500, 315, 165], "900 K": [779, 581, 386, 206]}}, "conductivity_over_relaxation_time_1e18_per_ohm_m_s": {"300 K": [0.027, 0.26, 2.3, 19], "600 K": [0.02, 0.2, 2.0, 17], "900 K": [0.016, 0.16, 1.6, 14]}, "conductivity_over_relaxation_time_by_axis_1e18_per_ohm_m_s": {"a": {"300 K": [0.026, 0.26, 2.5, 20], "600 K": [0.021, 0.21, 2.0, 17], "900 K": [0.016, 0.16, 1.5, 13]}, "c": {"300 K": [0.03, 0.28, 2.1, 18], "600 K": [0.02, 0.19, 1.9, 17], "900 K": [0.016, 0.16, 1.6, 15]}}, "fermi_level_below_the_valence_band_top_eV": {"300 K": [-0.09, -0.02, 0.05, 0.17], "600 K": [-0.26, -0.14, -0.01, 0.14], "900 K": [-0.47, -0.29, -0.11, 0.1]}, "conductivity_mass_in_electron_masses": {"300 K": [1.0, 1.1, 1.2, 1.4], "600 K": [1.4, 1.4, 1.4, 1.7], "900 K": [1.8, 1.8, 1.8, 2.1]}, "seebeck_mass_in_electron_masses": {"300 K": [1.4, 1.5, 2.0, 2.6], "600 K": [2.3, 2.3, 2.4, 2.8], "900 K": [2.6, 2.6, 2.7, 2.8]}, "highest_power_factor_over_relaxation_time_1e10_W_per_m_K2_s": {"300 K": 12, "600 K": 33, "900 K": 47}, "doping_at_that_power_factor_per_cm3": {"300 K": 4e+20, "600 K": 1e+21, "900 K": 1e+21}, "seebeck_coefficient_at_that_power_factor_microvolt_per_K": {"300 K": 113, "600 K": 141, "900 K": 185}, "gap_of_these_bands_eV": 3.47}, "structure": {"cell": {"a": 6.765, "c": 18.269}, "sites": [["Tm", "12c", 0, 0, 0.1506], ["S", "18e", 0.3031, 0, 0.25]], "relaxed_in": "r²SCAN", "starting_structure": "a measured one from the Crystallography Open Database"}, "ground_state": {"method": "r²SCAN", "program": "our DFT code", "energy_above_hull_meV_per_atom": 13, "magnetic_order_without_4f_moments": "none"}, "notes_on_the_results": {"notes": ["The bands are r²SCAN's, corrected by a fit to HSE06's own levels at 53 k-points. Near the edges the fit misses a point that is left out of it by about 2 meV, on average.", "The bands have a gap of 3.47 eV, against a gap of 2.92 eV in r²SCAN. The 4f electrons of Tm are held in the core. That leaves out their moments, which would scatter the carriers, and their levels, which may lie in the gap and trap them.", "Within 0.3 eV of their top, the valence bands have maxima at Γ (one valley), at Γ (one valley, shared by 2 bands, 0.06 eV lower) and at the zone-boundary point k = (0.5, 0, 0.5) (3 valleys, 0.29 eV lower). Here k is in the reciprocal axes of the conventional cell. Valleys with a barrier of under 15 meV between them count as one.", "These bands leave out spin–orbit coupling, which our DFT code can't give with the PAW files that we made to hold 4f in the core. It would change the coefficient wherever it splits or moves a band's edge. In VASP's r²SCAN, the bands have a gap of 2.87 eV with it, and a gap of 2.93 eV without.", "The highest power factor is sought among the dopings of 10¹⁷ to 10²¹ per cm³ that give the coefficient the carriers' own sign, and leave the Fermi level within 0.5 eV of the gap. At 600 and 900 K it is still rising at one of those limits.", "The remaining notes are on the crystal's structure and ground state.", "The crystal lies 13 meV per atom above another structure of this formula, a measured one (COD 1537163) in space group Ia-3."]}, "run_times": {"this_property": ["Our DFT code, r²SCAN single point with band energies, 4 runs (10 atoms, 50 k-points): from 8 s (bands at 5 k-points) to 15 s (bands at 14 k-points) on 4 vCPUs (Intel Xeon), summing to 47 s.", "Our DFT code, r²SCAN single point with band energies, 2 runs (10 atoms, 50 k-points): 13 s (bands at 133 k-points) and 16 s (bands at 124 k-points) on 16 vCPUs (Intel Xeon).", "Gaussian-process model of a hybrid's correction to the bands, 3 runs: 1 to 2 s each on 4 vCPUs (AMD EPYC), summing to 5 s.", "Our DFT code, HSE06 single point with band energies, 2 runs (10 atoms, 25 k-points, light settings): 2.1 min (bands at 20 k-points) and 3.6 min (bands at 28 k-points) on 16 vCPUs (Intel Xeon).", "BoltzTraP2, band interpolation and Boltzmann transport (10 atoms, 10 bands, 264 irreducible k-points): 6 s on 4 vCPUs (AMD EPYC).", "BoltzTraP2, band interpolation and search for valleys (10 atoms, 10 bands, 264 irreducible k-points): 3 s on 4 vCPUs (AMD EPYC).", "Together these used 1.7 vCPU-hours."]}}